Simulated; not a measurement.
{"series": "Co in conducting nitrides, on a non-metal's site", "what_changes": "the host", "about": "These values are gathered from the members' own records, and the series may have further members that aren't given here. A pair of members is compared in the methods that have both. The methods disagree on it if two put it in opposite orders, each by more than any stated margin, and it's otherwise too close to tell if one is within that margin. Signs are counted likewise. A percentage is null where the mean size is within the margin. Agreement between methods doesn't show that they're right.", "quantities": [{"quantity": "the solution energy from the guest's element, with the replaced atom going to its own pure element, in eV", "methods_and_checks": ["Calculated in the DFT code at 0 K, at r²SCAN's structures, which began from a learned potential's search. The other methods are single points. These solution energies haven't been checked against measurements."], "members": [{"member": "TiN (N site)", "r²SCAN": 6.15, "PBEsol": 5.78, "RPBE": 5.06, "optB86b-vdW": 5.7}, {"member": "Ti₂AlN (N site)", "r²SCAN": 7.4, "PBEsol": 7.13, "RPBE": 6.25, "optB86b-vdW": 6.99}, {"member": "Ti₂N (N site)", "r²SCAN": 6.31, "PBEsol": 6.24, "RPBE": 5.32, "optB86b-vdW": 6.1}, {"member": "ordered TiAlN₂ (N site)", "r²SCAN": 7.75, "PBEsol": 7.13, "RPBE": 6.42, "optB86b-vdW": 7.1}, {"member": "ordered Ti₂CN (C site)", "r²SCAN": 4.58, "PBEsol": 3.92, "RPBE": 4.02, "optB86b-vdW": 3.93}, {"member": "ordered Ti₂CN (N site)", "r²SCAN": 6.61, "PBEsol": 6.19, "RPBE": 5.46, "optB86b-vdW": 6.1}, {"member": "V₂N (N site)", "r²SCAN": 5.57, "PBEsol": 5.59, "RPBE": 4.67, "optB86b-vdW": 5.4}, {"member": "hexagonal VN (N site)", "r²SCAN": 7.85, "PBEsol": 7.63, "RPBE": 6.66, "optB86b-vdW": 7.45}, {"member": "ZrN (N site)", "r²SCAN": 5.33, "PBEsol": 5.27, "RPBE": 4.47, "optB86b-vdW": 5.16}, {"member": "Nb₂N (N site)", "r²SCAN": 5.68, "PBEsol": 5.71, "RPBE": 4.84, "optB86b-vdW": 5.57}, {"member": "Nb₄N₃ (N site)", "r²SCAN": 5.38, "PBEsol": 5.18, "RPBE": 4.42, "optB86b-vdW": 5.12}, {"member": "hexagonal NbN (N site)", "r²SCAN": 7.93, "PBEsol": 7.47, "RPBE": 6.69, "optB86b-vdW": 7.38}, {"member": "orthorhombic MoN (N site)", "note": "Its own record lists a doubt.", "r²SCAN": 4.79, "PBEsol": 4.29, "RPBE": 3.63, "optB86b-vdW": 4.26}, {"member": "tetragonal Mo₂N (N site)", "note": "Its own record lists a doubt.", "r²SCAN": 4.14, "PBEsol": 4.22, "RPBE": 3.3, "optB86b-vdW": 4.05}, {"member": "HfN (N site)", "r²SCAN": 5.25, "PBEsol": 5.31, "RPBE": 4.39, "optB86b-vdW": 5.16}, {"member": "Ta₂N (N site)", "r²SCAN": 5.85, "PBEsol": 5.78, "RPBE": 4.93, "optB86b-vdW": 5.64}, {"member": "Ta₄N₅ (N site)", "r²SCAN": 3.61, "PBEsol": 3.32, "RPBE": 2.79, "optB86b-vdW": 3.31}, {"member": "Ta₅N₆ (N site)", "note": "Its own record lists a doubt.", "r²SCAN": 3.61, "PBEsol": 3.5, "RPBE": 2.92, "optB86b-vdW": 3.42}, {"member": "ordered TiTaN₂ (N site)", "r²SCAN": 4.73, "PBEsol": 4.78, "RPBE": 3.95, "optB86b-vdW": 4.66}, {"member": "ε-TaN (N site)", "note": "Its own record lists a doubt.", "r²SCAN": 6.66, "PBEsol": 6.37, "RPBE": 5.6, "optB86b-vdW": 6.29}, {"member": "θ-TaN (N site)", "r²SCAN": 8.51, "PBEsol": 8.03, "RPBE": 7.21, "optB86b-vdW": 7.91}, {"member": "NbO-type WN (N site)", "r²SCAN": 2.66, "PBEsol": 2.98, "RPBE": 2.42, "optB86b-vdW": 3.0}, {"member": "tetragonal W₂N (N site)", "note": "Its own record lists a doubt.", "r²SCAN": 4.3, "PBEsol": 4.08, "RPBE": 3.25, "optB86b-vdW": 4.0}], "agreement": {"margin": 0.05, "PBEsol against r²SCAN": {"on_each_member's_sign": {"agree": 23, "disagree": 0}, "on_each_pair's_order": {"agree": 240, "disagree": 6, "too_close_to_tell": 7}, "mean_difference": -0.207, "mean_absolute_difference_as_percent_of_the_mean_size": 4.5, "mean_absolute_difference_in_changes_between_members_as_percent_of_their_mean_size": 16.0}, "RPBE against r²SCAN": {"on_each_member's_sign": {"agree": 23, "disagree": 0}, "on_each_pair's_order": {"agree": 244, "disagree": 3, "too_close_to_tell": 6}, "mean_difference": -0.956, "mean_absolute_difference_as_percent_of_the_mean_size": 16.8, "mean_absolute_difference_in_changes_between_members_as_percent_of_their_mean_size": 15.5}, "optB86b-vdW against r²SCAN": {"on_each_member's_sign": {"agree": 23, "disagree": 0}, "on_each_pair's_order": {"agree": 242, "disagree": 4, "too_close_to_tell": 7}, "mean_difference": -0.302, "mean_absolute_difference_as_percent_of_the_mean_size": 5.8, "mean_absolute_difference_in_changes_between_members_as_percent_of_their_mean_size": 14.5}}}, {"quantity": "the migration barrier of the guest and a vacancy as a pair, along the easiest direction, in eV", "methods_and_checks": ["Calculated in the DFT code at 0 K, at r²SCAN's structures, which began from a learned potential's search. The other methods are single points. In compounds, activation energies were on average 51% off the measured ones, and 9 of 10 were too high. That misses our mark for the values."], "members": [{"member": "TiN (N site)", "r²SCAN": 2.67, "PBEsol": 2.55, "RPBE": 2.29, "optB86b-vdW": 2.61}, {"member": "ordered TiAlN₂ (N site)", "note": "Its own record lists a doubt.", "r²SCAN": 3.66, "PBEsol": 3.27, "RPBE": 3.12, "optB86b-vdW": 3.37}, {"member": "hexagonal VN (N site)", "note": "A host atom's hop limits the path, and atoms can take wrong sites well under its top. Cycles with two host atoms on wrong sites weren't tried, so the barrier is an upper bound. Its own record lists a doubt.", "r²SCAN": 3.62, "PBEsol": 3.45, "RPBE": 3.24, "optB86b-vdW": 3.4}, {"member": "ZrN (N site)", "r²SCAN": 2.99, "PBEsol": 2.9, "RPBE": 2.68, "optB86b-vdW": 2.95}, {"member": "hexagonal NbN (N site)", "note": "Its own record lists a doubt.", "r²SCAN": 3.5, "PBEsol": 2.87, "RPBE": 2.88, "optB86b-vdW": 2.93}, {"member": "HfN (N site)", "r²SCAN": 3.0, "PBEsol": 2.93, "RPBE": 2.77, "optB86b-vdW": 2.94}, {"member": "ordered TiTaN₂ (N site)", "r²SCAN": 2.52, "PBEsol": 2.46, "RPBE": 2.23, "optB86b-vdW": 2.47}, {"member": "θ-TaN (N site)", "note": "Its own record lists a doubt.", "r²SCAN": 4.0, "PBEsol": 3.38, "RPBE": 3.4, "optB86b-vdW": 3.42}], "agreement": {"margin": 0.05, "PBEsol against r²SCAN": {"on_each_member's_sign": {"agree": 8, "disagree": 0}, "on_each_pair's_order": {"agree": 23, "disagree": 2, "too_close_to_tell": 3}, "mean_difference": -0.269, "mean_absolute_difference_as_percent_of_the_mean_size": 8.3, "mean_absolute_difference_in_changes_between_members_as_percent_of_their_mean_size": 43.4}, "RPBE against r²SCAN": {"on_each_member's_sign": {"agree": 8, "disagree": 0}, "on_each_pair's_order": {"agree": 26, "disagree": 0, "too_close_to_tell": 2}, "mean_difference": -0.419, "mean_absolute_difference_as_percent_of_the_mean_size": 12.9, "mean_absolute_difference_in_changes_between_members_as_percent_of_their_mean_size": 28.1}, "optB86b-vdW against r²SCAN": {"on_each_member's_sign": {"agree": 8, "disagree": 0}, "on_each_pair's_order": {"agree": 22, "disagree": 0, "too_close_to_tell": 6}, "mean_difference": -0.234, "mean_absolute_difference_as_percent_of_the_mean_size": 7.2, "mean_absolute_difference_in_changes_between_members_as_percent_of_their_mean_size": 40.8}}}, {"quantity": "the activation energy at a fixed concentration of vacancies, in eV", "methods_and_checks": ["Calculated in the DFT code at 0 K, at r²SCAN's structures, which began from a learned potential's search. The other methods are single points. In compounds, activation energies were on average 51% off the measured ones, and 9 of 10 were too high. That misses our mark for the values."], "members": [{"member": "TiN (N site)", "r²SCAN": 2.64, "PBEsol": 2.51, "RPBE": 2.26, "optB86b-vdW": 2.58}, {"member": "ordered TiAlN₂ (N site)", "note": "Its own record lists a doubt.", "r²SCAN": 2.46, "PBEsol": 2.37, "RPBE": 2.13, "optB86b-vdW": 2.39}, {"member": "hexagonal VN (N site)", "note": "A host atom's hop limits the path, and atoms can take wrong sites well under its top. Cycles with two host atoms on wrong sites weren't tried, so the barrier is an upper bound. Its own record lists a doubt.", "r²SCAN": 2.41, "PBEsol": 2.35, "RPBE": 2.22, "optB86b-vdW": 2.34}, {"member": "ZrN (N site)", "r²SCAN": 2.96, "PBEsol": 2.89, "RPBE": 2.67, "optB86b-vdW": 2.93}, {"member": "hexagonal NbN (N site)", "note": "Its own record lists a doubt.", "r²SCAN": 2.1, "PBEsol": 1.72, "RPBE": 1.71, "optB86b-vdW": 1.8}, {"member": "HfN (N site)", "r²SCAN": 2.96, "PBEsol": 2.84, "RPBE": 2.7, "optB86b-vdW": 2.86}, {"member": "ordered TiTaN₂ (N site)", "r²SCAN": 2.42, "PBEsol": 1.91, "RPBE": 1.92, "optB86b-vdW": 2.05}, {"member": "θ-TaN (N site)", "note": "Its own record lists a doubt.", "r²SCAN": 2.29, "PBEsol": 1.93, "RPBE": 1.92, "optB86b-vdW": 2.01}], "agreement": {"margin": 0.05, "PBEsol against r²SCAN": {"on_each_member's_sign": {"agree": 8, "disagree": 0}, "on_each_pair's_order": {"agree": 23, "disagree": 0, "too_close_to_tell": 5}, "mean_difference": -0.215, "mean_absolute_difference_as_percent_of_the_mean_size": 8.5, "mean_absolute_difference_in_changes_between_members_as_percent_of_their_mean_size": 54.7}, "RPBE against r²SCAN": {"on_each_member's_sign": {"agree": 8, "disagree": 0}, "on_each_pair's_order": {"agree": 22, "disagree": 0, "too_close_to_tell": 6}, "mean_difference": -0.339, "mean_absolute_difference_as_percent_of_the_mean_size": 13.4, "mean_absolute_difference_in_changes_between_members_as_percent_of_their_mean_size": 31.0}, "optB86b-vdW against r²SCAN": {"on_each_member's_sign": {"agree": 8, "disagree": 0}, "on_each_pair's_order": {"agree": 23, "disagree": 0, "too_close_to_tell": 5}, "mean_difference": -0.16, "mean_absolute_difference_as_percent_of_the_mean_size": 6.3, "mean_absolute_difference_in_changes_between_members_as_percent_of_their_mean_size": 42.0}}}, {"quantity": "the binding energy of the lowest pair of the guest and a vacancy, positive where they attract, in eV", "methods_and_checks": ["Calculated in the DFT code at 0 K, at r²SCAN's structures, which began from a learned potential's search. The other methods are single points. In compounds, activation energies were on average 51% off the measured ones, and 9 of 10 were too high. That misses our mark for the values."], "members": [{"member": "TiN (N site)", "r²SCAN": 0.03, "PBEsol": 0.04, "RPBE": 0.03, "optB86b-vdW": 0.03}, {"member": "ordered TiAlN₂ (N site)", "note": "Its own record lists a doubt.", "r²SCAN": 1.2, "PBEsol": 0.9, "RPBE": 0.99, "optB86b-vdW": 0.98}, {"member": "hexagonal VN (N site)", "note": "A host atom's hop limits the path, and atoms can take wrong sites well under its top. Cycles with two host atoms on wrong sites weren't tried, so the barrier is an upper bound. Its own record lists a doubt.", "r²SCAN": 1.21, "PBEsol": 1.1, "RPBE": 1.03, "optB86b-vdW": 1.07}, {"member": "ZrN (N site)", "r²SCAN": 0.03, "PBEsol": 0.01, "RPBE": 0.02, "optB86b-vdW": 0.02}, {"member": "hexagonal NbN (N site)", "note": "Its own record lists a doubt.", "r²SCAN": 1.39, "PBEsol": 1.15, "RPBE": 1.17, "optB86b-vdW": 1.12}, {"member": "HfN (N site)", "r²SCAN": 0.04, "PBEsol": 0.09, "RPBE": 0.07, "optB86b-vdW": 0.08}, {"member": "ordered TiTaN₂ (N site)", "r²SCAN": 0.1, "PBEsol": 0.54, "RPBE": 0.31, "optB86b-vdW": 0.42}, {"member": "θ-TaN (N site)", "note": "Its own record lists a doubt.", "r²SCAN": 1.71, "PBEsol": 1.45, "RPBE": 1.48, "optB86b-vdW": 1.41}], "agreement": {"margin": 0.05, "PBEsol against r²SCAN": {"on_each_member's_sign": {"agree": 5, "disagree": 0, "too_close_to_tell": 3}, "on_each_pair's_order": {"agree": 23, "disagree": 0, "too_close_to_tell": 5}, "mean_difference": -0.0537, "mean_absolute_difference_as_percent_of_the_mean_size": 25.0, "mean_absolute_difference_in_changes_between_members_as_percent_of_their_mean_size": 32.7}, "RPBE against r²SCAN": {"on_each_member's_sign": {"agree": 5, "disagree": 0, "too_close_to_tell": 3}, "on_each_pair's_order": {"agree": 24, "disagree": 0, "too_close_to_tell": 4}, "mean_difference": -0.0762, "mean_absolute_difference_as_percent_of_the_mean_size": 19.1, "mean_absolute_difference_in_changes_between_members_as_percent_of_their_mean_size": 22.1}, "optB86b-vdW against r²SCAN": {"on_each_member's_sign": {"agree": 5, "disagree": 0, "too_close_to_tell": 3}, "on_each_pair's_order": {"agree": 23, "disagree": 0, "too_close_to_tell": 5}, "mean_difference": -0.0725, "mean_absolute_difference_as_percent_of_the_mean_size": 22.8, "mean_absolute_difference_in_changes_between_members_as_percent_of_their_mean_size": 28.8}}}]}